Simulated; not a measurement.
{"material": "amorphous Si₅₅K₂₃Mg₂₂ oxide", "family": "silicate glasses and oxynitrides", "design": {"base": "Si", "second": "K", "second_percent": 23, "third": "Mg", "third_percent": 22, "fourth": null, "fourth_percent": 0, "nitrogen": 0}, "nominal_atomic_percent": {"K": 9.45, "Mg": 9.03, "O": 58.93, "Si": 22.59}, "method": "One cell of this glass, which learned potentials quenched from the melt and DFT then relaxed. One cell's values scatter about the glass's. Springs kept the hot anions from pairing. So fast a quench leaves more disorder than a real glass has, and the composition may really crystallise or unmix. VASP then calculated the cells in r²SCAN+rVV10 at one k-point, without spin. A learned potential proposes how the ions follow a strain or a field, and directions in which it slides are pinned. That can leave one cell's modulus a fifth too high. The moduli are Voigt's averages, an upper bound. Neighbours are counted within 1.32 times the cation's usual distance to its three nearest anions, and their means are over the cations. The mean bond length averages each kind of bond's median. The formation energy is from the elements' crystals and molecules, with no correction. The electrons' responses are plain r²SCAN's. The spectrum is of independent electrons on a finer mesh, with the empty bands raised by HSE06's shift. Tauc's line is fitted where α is 30,000 to 200,000 per cm, and no gap is given where it ends well below the cells' lowest transitions. The index is at 633 nm, from ε∞ in a finite field, with that spectrum's dispersion.", "check_against_measurements": {"summary": "Against measurements on dense films and bulk glasses of oxides and oxynitrides, this method's mean error, and its root-mean-square error in a change, were: density 1% low and 5% (45 cases); Young's modulus 18% low and 21% (29 cases); index 1% high and 3% (34 cases); dielectric constant κ 3% low and 37% (76 cases); Tauc gap 13% low and 23% (31 cases, and 1 with no value). Over amorphous materials of all sorts, they were 1% high and 2% for 50 bond lengths, and 1% high and 13% for 53 coordination numbers. No formation energy or thermal conductivity was compared.", "properties": {"density": {"bar": "met", "least_change_taken_as_resolved": "12%"}, "Young's modulus": {"bar": "missed, with an error in a change of 21% (23% among films), against a bar of 11% and 64% for predicting no change", "least_change_taken_as_resolved": "26%"}, "refractive index": {"bar": "missed, with an error in a change of 4.1% among films, against a bar of 3.5% and 19% for predicting no change", "least_change_taken_as_resolved": "7%"}, "dielectric constant κ": {"bar": "missed, with an error in a change of 37% (45% among films), against a bar of 15% and 90% for predicting no change", "least_change_taken_as_resolved": "45%"}, "Tauc gap": {"bar": "missed, with an error in a change of 23%, against a bar of 9% and 39% for predicting no change", "least_change_taken_as_resolved": "26%"}, "mean bond length": {"bar": "missed, with an error in a change of 2.7% among films, against a bar of 2% and 22% for predicting no change", "least_change_taken_as_resolved": "4%"}, "mean coordination number": {"bar": "missed, with an error in a change of 13% (15% among films), against a bar of 10% and 69% for predicting no change", "least_change_taken_as_resolved": "17%"}}}, "atoms_in_the_cell": {"K": 10, "Mg": 9, "O": 60, "Si": 23}, "density_g_per_cm3": 2.507, "youngs_modulus_gpa": 48.851, "mean_coordination": 4.881, "mean_bond_length_angstrom": 2.161, "formation_energy_ev_per_atom": -2.885, "bulk_modulus_gpa": 30.073, "shear_modulus_gpa": 19.87, "failures": [], "structure_from_the_learned_potential": {"cubic_cell_side_angstrom": 11.421, "positions_angstrom": {"K": [[8.365, 6.164, 8.151], [4.216, 1.311, 3.548], [3.13, 6.205, 3.113], [10.187, 8.878, 1.483], [0.301, 7.689, 9.026], [10.946, 0.714, 9.592], [8.045, 5.187, 0.584], [11.076, 5.645, 3.281], [3.723, 0.077, 10.628], [2.935, 4.065, 0.214]], "Mg": [[0.678, 8.576, 4.369], [2.111, 1.451, 6.913], [5.035, 6.509, 6.18], [8.199, 0.847, 6.166], [1.336, 3.985, 8.241], [8.983, 10.914, 3.802], [5.367, 6.224, 9.719], [5.056, 2.019, 7.226], [7.061, 0.066, 8.671]], "O": [[9.155, 2.547, 2.241], [9.998, 3.61, 8.87], [6.602, 6.143, 3.136], [5.464, 9.02, 11.182], [1.218, 8.327, 2.457], [0.833, 3.894, 10.089], [1.319, 6.876, 5.064], [1.123, 0.021, 7.735], [4.087, 6.72, 11.137], [11.399, 1.466, 1.169], [0.82, 10.095, 5.454], [6.494, 0.391, 0.267], [4.323, 7.809, 4.958], [5.422, 8.595, 2.758], [8.587, 1.248, 8.269], [4.575, 9.738, 7.429], [5.161, 10.34, 4.87], [3.814, 0.648, 6.436], [8.094, 1.279, 4.29], [8.925, 7.994, 6.391], [3.04, 9.063, 0.664], [1.094, 5.73, 7.525], [6.642, 5.648, 5.792], [9.258, 2.914, 6.507], [4.948, 7.172, 8.038], [7.684, 8.336, 4.0], [1.578, 4.07, 2.805], [8.599, 10.436, 5.659], [1.574, 10.892, 1.611], [3.244, 9.742, 3.28], [2.579, 7.845, 7.228], [7.419, 7.807, 1.303], [5.199, 4.348, 9.616], [2.405, 3.008, 5.102], [10.247, 5.744, 10.477], [7.885, 9.79, 8.179], [7.955, 9.738, 11.077], [10.251, 8.214, 4.009], [3.075, 3.152, 7.575], [0.491, 2.655, 7.132], [1.419, 1.41, 3.364], [10.44, 9.905, 7.478], [4.942, 3.318, 5.772], [5.703, 1.696, 9.072], [10.612, 0.746, 6.007], [7.638, 3.879, 3.908], [11.215, 3.053, 4.624], [9.087, 0.703, 0.231], [3.298, 5.434, 6.079], [7.063, 7.14, 10.252], [8.856, 6.073, 4.541], [4.43, 1.997, 0.762], [3.412, 8.776, 9.561], [7.448, 3.599, 8.563], [9.971, 3.239, 11.365], [10.73, 11.098, 2.994], [6.798, 2.928, 11.152], [6.272, 0.371, 6.818], [8.034, 10.587, 2.158], [6.579, 2.16, 2.266]], "Si": [[6.981, 8.398, 11.221], [3.471, 3.78, 6.109], [3.995, 8.296, 11.041], [6.218, 3.145, 9.615], [10.696, 4.243, 10.255], [8.887, 9.561, 6.975], [8.82, 2.833, 8.121], [0.513, 0.469, 2.378], [2.24, 9.456, 2.022], [1.287, 2.965, 3.876], [3.886, 8.39, 8.03], [4.528, 9.079, 4.048], [8.986, 7.699, 4.78], [10.785, 2.376, 6.055], [7.362, 5.376, 4.426], [4.944, 10.924, 6.372], [5.992, 1.898, 0.76], [1.974, 6.499, 6.45], [9.883, 1.974, 0.924], [7.884, 11.053, 0.675], [0.116, 10.843, 6.636], [6.783, 7.745, 2.798], [7.861, 2.432, 3.234]]}}, "structure_relaxed_by_dft": {"cubic_cell_side_angstrom": 11.364, "positions_angstrom": {"K": [[8.359, 6.134, 8.124], [4.162, 1.26, 3.503], [3.147, 6.184, 3.07], [10.152, 8.83, 1.426], [0.385, 7.635, 9.125], [10.932, 0.843, 9.525], [8.006, 5.103, 0.66], [11.042, 5.694, 3.126], [3.598, 0.117, 10.439], [2.906, 4.028, 0.238]], "Mg": [[0.662, 8.548, 4.34], [2.108, 1.458, 6.84], [5.052, 6.479, 6.165], [8.191, 0.838, 6.146], [1.351, 3.982, 8.201], [8.925, 10.807, 3.785], [5.328, 6.167, 9.678], [5.049, 2.042, 7.17], [7.02, 0.074, 8.656]], "O": [[9.093, 2.559, 2.206], [9.896, 3.73, 8.793], [6.527, 6.085, 3.158], [5.483, 8.955, 11.111], [1.208, 8.284, 2.422], [0.815, 3.801, 10.029], [1.298, 6.85, 5.023], [1.144, 0.037, 7.708], [4.057, 6.69, 11.097], [0.0, 1.504, 1.161], [0.822, 10.072, 5.413], [6.483, 0.347, 0.2], [4.319, 7.778, 4.958], [5.366, 8.535, 2.722], [8.552, 1.273, 8.259], [4.576, 9.722, 7.403], [5.173, 10.301, 4.829], [3.81, 0.665, 6.367], [8.085, 1.242, 4.268], [8.91, 7.931, 6.375], [3.056, 9.063, 0.664], [1.094, 5.729, 7.509], [6.669, 5.603, 5.826], [9.186, 2.926, 6.466], [4.927, 7.144, 8.014], [7.599, 8.278, 4.026], [1.572, 4.063, 2.761], [8.566, 10.366, 5.649], [1.564, 10.856, 1.594], [3.21, 9.711, 3.29], [2.563, 7.846, 7.185], [7.396, 7.714, 1.319], [5.091, 4.298, 9.573], [2.381, 3.021, 5.077], [10.262, 5.726, 10.556], [7.824, 9.731, 8.159], [7.983, 9.618, 11.031], [10.171, 8.228, 3.964], [3.076, 3.139, 7.527], [0.48, 2.663, 7.106], [1.404, 1.409, 3.371], [10.399, 9.858, 7.47], [4.936, 3.333, 5.713], [5.639, 1.662, 9.03], [10.546, 0.755, 6.0], [7.566, 3.826, 3.893], [11.14, 3.063, 4.591], [9.069, 0.64, 0.254], [3.29, 5.438, 6.053], [7.051, 7.024, 10.218], [8.831, 6.032, 4.475], [4.379, 1.911, 0.748], [3.395, 8.761, 9.519], [7.347, 3.588, 8.51], [9.869, 3.16, 11.23], [10.648, 11.059, 2.95], [6.734, 2.901, 11.106], [6.273, 0.394, 6.78], [7.944, 10.484, 2.162], [6.535, 2.074, 2.251]], "Si": [[6.985, 8.299, 11.17], [3.462, 3.788, 6.065], [3.995, 8.271, 10.991], [6.138, 3.116, 9.577], [10.639, 4.224, 10.216], [8.848, 9.497, 6.969], [8.747, 2.864, 8.081], [0.505, 0.485, 2.363], [2.232, 9.426, 2.01], [1.269, 2.975, 3.85], [3.876, 8.374, 7.988], [4.508, 9.042, 4.03], [8.937, 7.658, 4.759], [10.714, 2.39, 6.024], [7.335, 5.323, 4.427], [4.951, 10.892, 6.329], [5.946, 1.827, 0.742], [1.963, 6.494, 6.414], [9.827, 1.946, 0.909], [7.853, 10.944, 0.669], [0.121, 10.795, 6.618], [6.728, 7.683, 2.801], [7.814, 2.388, 3.215]]}}, "run_times": ["melt and quench on the learned potential PET-MAD-S 1.6, 6 runs (96 to 102 atoms): 3,449 to 4,314 s each on 4 vCPUs (Intel Xeon).", "r²SCAN+rVV10 relaxation in VASP, 6 runs (96 to 102 atoms): 253 to 933 s each on 16 vCPUs (AMD EPYC, Intel Xeon).", "r²SCAN response to a field in VASP, 4 runs (96 to 102 atoms): 903 to 1,432 s each on 16 vCPUs (Intel Xeon).", "r²SCAN+rVV10 force constants in VASP, 4 runs (96 to 102 atoms): 438 to 726 s each on 16 vCPUs (AMD EPYC, Intel Xeon).", "r²SCAN+rVV10 elastic constants in VASP, 6 runs (96 to 102 atoms): 648 to 977 s each on 16 vCPUs (AMD EPYC, Intel Xeon).", "HSE06 levels in VASP, 4 runs (96 to 102 atoms): 125 to 194 s each on 16 vCPUs (AMD EPYC, Intel Xeon).", "r²SCAN optical spectrum in VASP, 4 runs (96 to 102 atoms): 415 to 999 s each on 16 vCPUs (AMD EPYC, Intel Xeon).", "r²SCAN response to a field in VASP (again, by damped steps, as the Born charges had missed their sum rule), 3 runs (96 to 102 atoms): 854 to 1,192 s each on 16 vCPUs (AMD EPYC, Intel Xeon)."]}